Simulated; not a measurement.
{"title": "Hydrogen abstraction by a radical, on α-cristobalite SiO₂(101) with 4.9 single silanols per nm²: first AlMe₃ monomer binds at O–H and loses Me as CH₄; and in this step the radical O takes a hydrogen from the grafted group's Me", "sort": "hydrogen abstraction by a radical", "process": "Steps of this sort occur in a plasma's half-cycle of atomic layer deposition. These molecules and this surface are one of many combinations that were calculated for comparison, and need not be a working process.", "equation": "O–AlMe₂* + O → O–AlMe(CH₂)* + OH", "notation": "A star marks what is bound to the surface. The atoms before a grafted atom count the surface's hydrogens that its ligands have taken, and it may be bonded to more. Me is methyl.", "surface": "α-cristobalite SiO₂(101) with 4.9 single silanols per nm², carrying the product of O–H* + AlMe₃ → O–AlMe₂* + CH₄. Its Al atom is bonded to one O and one OH of the face's own", "molecules": ["AlMe₃, trimethylaluminium (TMA)", "O, oxygen atom"], "series": [{"series": "on several surfaces: first AlMe₃ monomer binds at X–H and loses Me as CH₄; and in this step the radical O takes a hydrogen from the grafted group's Me", "what_changes": "the surface", "here": "α-cristobalite SiO₂(101) with 4.9 single silanols per nm²"}, {"series": "on α-cristobalite SiO₂(101) with 4.9 single silanols per nm²: first MMe₃ binds at O–H and loses Me as CH₄; and in this step the radical O takes a hydrogen from the grafted group's Me", "what_changes": "the central atom M", "here": "Al"}, {"series": "on α-cristobalite SiO₂(101) with 4.9 single silanols per nm²: first AlL₃ binds at O–H and loses L as HL; and in this step the radical O takes a hydrogen from the grafted group's L", "what_changes": "the ligand L", "here": "Me"}, {"series": "on α-cristobalite SiO₂(101) with 4.9 single silanols per nm²: first a precursor of Al binds at O–H and loses Me as CH₄; and in this step the radical O takes a hydrogen from the grafted group's Me", "what_changes": "the rest of the precursor", "here": "AlMe₃ monomer"}, {"series": "on α-cristobalite SiO₂(101) with 4.9 single silanols per nm²: first AlMe₃ monomer binds at O–H and loses Me as CH₄; and in this step the radical R takes a hydrogen from the grafted group's Me", "what_changes": "the radical R", "here": "O"}], "method": {"slab": "The slab was cut from the bulk crystal, with two sheets of tetrahedra. Its lowest layers are held at the bulk's places, and their cut bonds are capped with H. Its top was annealed with the learned potential PET-MAD-S 1.6, and r²SCAN+rVV10 then chose among several forms. The cell has r²SCAN+rVV10's own lattice constants. For this record DFT relaxed all but the 40 held atoms of the slab's 120 (AlSi₃₂C₂H₂₁O₆₄), in a periodic cell of 12.86 by 12.86 Å at 99° (1.63 nm²) that is 25 Å high.", "dft": "Plane-wave PAW DFT in our DFT code, with a cutoff of 540 eV (around which the plane waves fade out), the Γ point alone, Gaussian smearing of 0.01 eV and a dipole correction. Each gas is one molecule in a box, at the same cutoff. Structures were converged on r²SCAN+rVV10's own forces, to 0.03 eV/Å unless a doubt says otherwise, by our optimiser, in which a learned potential only chooses the next point. Each energy is then a single point with a search for lower electronic states, magnetic ones included. The values in HSE06-D3(BJ), rev-vdW-DF2 and RPBE are such single points on r²SCAN+rVV10's structures, and not those methods' own minima or saddles. RPBE has no dispersion term, so can put a state that dispersion binds, as it does a large adsorbed molecule, far too high.", "search": "The radical was set down by rule at the 2 most open sites, and the path was sought in DFT from there, with no wider search. Each saddle has a negative curvature in DFT, and was followed down on both sides. Another path, or another reaction altogether, may exist.", "zero_point_terms": "They are harmonic, from the vibrations of 6 atoms at and around the reacting bonds, with all the others held. Each is for r²SCAN+rVV10's own states, and needn't suit a method whose value is between others.", "warnings": "The optimiser's points go through the program's interface for dynamics, which can warn of a trajectory's energy whenever the search jumps to an unrelated structure. A real change of electronic state at a given structure shows against its single point, and is then listed as a doubt."}, "known_errors": ["This sort of step hasn't been checked against measurements. Where 17 of our saddles' energies from the gas were set against experiments, mostly for small molecules on silicon and metals, r²SCAN+rVV10 was off by 0.38 eV on average (70% of their mean size), and too low in 16. On the same structures the error was 0.30 eV (55%) in rev-vdW-DF2, 0.28 eV (51%) in RPBE.", "On our structures, mostly of non-metals, VASP's single points repeated 133 of r²SCAN+rVV10's barriers to 0.008 eV on average (1% of their mean size), and 159 reaction energies to 0.012 eV (1%). A finer k-mesh moved such values by under 0.01 eV on average (under 1%), and by 0.17 eV at most.", "Energies are electronic ones, extrapolated to no smearing, with no zero-point, thermal or entropy terms and no spin–orbit coupling. They hold for this slab and coverage, and the slab's size wasn't varied for this case."], "reacting_bonds": {"site_and_mechanism": "from a CH₃ bonded to one Al", "bonds_to_form": ["O121–H118"], "bonds_to_break": ["C117–H118"]}, "outcome": "One saddle was found on the path. The path's largest rise is from the path's end to the products apart.", "values": [{"quantity": "barrier", "definition": "The energy of the saddle less that of the path's start.", "eV": {"r²SCAN+rVV10": 0.04, "HSE06-D3(BJ)": 0.05, "rev-vdW-DF2": 0.04, "RPBE": 0.03}, "agreement": "The slab's 3 methods with dispersion span 0.01 eV.", "zero_point_term_to_add_eV": {"r²SCAN+rVV10": -0.05}}, {"quantity": "saddle's energy from the gas", "definition": "The energy of the saddle less that of the reactants apart. It's negative where the saddle lies below the gas's level.", "eV": {"r²SCAN+rVV10": -0.49, "HSE06-D3(BJ)": -0.23, "rev-vdW-DF2": -0.67, "RPBE": -0.38}, "agreement": "The slab's 3 methods with dispersion agree on the sign, and span 0.44 eV, or 90% of r²SCAN+rVV10's value. RPBE, without dispersion, has the same sign as r²SCAN+rVV10.", "zero_point_term_to_add_eV": {"r²SCAN+rVV10": -0.03}}, {"quantity": "reverse barrier", "definition": "The energy of the saddle less that of the path's end.", "eV": {"r²SCAN+rVV10": 0.24, "HSE06-D3(BJ)": 0.24, "rev-vdW-DF2": 0.26, "RPBE": 0.17}, "agreement": "The slab's 3 methods with dispersion span 0.02 eV, or 8% of r²SCAN+rVV10's value.", "zero_point_term_to_add_eV": {"r²SCAN+rVV10": 0.03}}, {"quantity": "largest rise", "definition": "Each method's own largest rise from one state to a later one, between the reactants and the products, among the states that it calculated. In r²SCAN+rVV10 it's from the path's end to the products apart.", "eV": {"r²SCAN+rVV10": 0.42, "HSE06-D3(BJ)": 0.33, "rev-vdW-DF2": 0.65, "RPBE": 0.26}, "agreement": "The slab's 3 methods with dispersion span 0.32 eV, or 76% of r²SCAN+rVV10's value.", "zero_point_term_to_add_eV": {"r²SCAN+rVV10": -0.06}}, {"quantity": "adsorption energy", "definition": "The energy of the path's start less that of the reactants apart. It's negative where the gas binds, before it reacts. That state is only where the aimed path led, and no other place was searched.", "eV": {"r²SCAN+rVV10": -0.53, "HSE06-D3(BJ)": -0.28, "rev-vdW-DF2": -0.7, "RPBE": -0.41}, "agreement": "The slab's 3 methods with dispersion agree on the sign, and span 0.42 eV, or 79% of r²SCAN+rVV10's value. RPBE, without dispersion, has the same sign as r²SCAN+rVV10.", "zero_point_term_to_add_eV": {"r²SCAN+rVV10": 0.02}}, {"quantity": "reaction energy", "definition": "The energy of the products apart less that of the reactants apart. It's negative where the step releases energy. The surface after was relaxed from this path's end, and may not be in its lowest form.", "eV": {"r²SCAN+rVV10": -0.31, "HSE06-D3(BJ)": -0.14, "rev-vdW-DF2": -0.27, "RPBE": -0.29}, "agreement": "The slab's 3 methods with dispersion agree on the sign, and span 0.17 eV, or 55% of r²SCAN+rVV10's value. RPBE, without dispersion, has the same sign as r²SCAN+rVV10.", "zero_point_term_to_add_eV": {"r²SCAN+rVV10": -0.13}}, {"quantity": "reaction energy before anything leaves", "definition": "The energy of the path's end less that of the reactants apart.", "eV": {"r²SCAN+rVV10": -0.74, "HSE06-D3(BJ)": -0.48, "rev-vdW-DF2": -0.93, "RPBE": -0.55}, "agreement": "The slab's 3 methods with dispersion agree on the sign, and span 0.45 eV, or 61% of r²SCAN+rVV10's value. RPBE, without dispersion, has the same sign as r²SCAN+rVV10.", "zero_point_term_to_add_eV": {"r²SCAN+rVV10": -0.06}}, {"quantity": "desorption energy of what leaves", "definition": "The energy of the products apart less that of the path's end. It includes the surface's relaxation afterwards, and no barrier to it was searched for.", "eV": {"r²SCAN+rVV10": 0.42, "HSE06-D3(BJ)": 0.33, "rev-vdW-DF2": 0.65, "RPBE": 0.26}, "agreement": "The slab's 3 methods with dispersion agree on the sign, and span 0.32 eV, or 76% of r²SCAN+rVV10's value. RPBE, without dispersion, has the same sign as r²SCAN+rVV10.", "zero_point_term_to_add_eV": {"r²SCAN+rVV10": -0.06}}], "rate_constants": {"about": "log₁₀ of rates in s⁻¹ over one saddle at one site, by harmonic transition-state theory. Each takes its method's energies, and r²SCAN+rVV10's quantum vibrations of the atoms that the zero-point terms cover, with those under 50 cm⁻¹ raised to that. The spread is that of the methods with dispersion. It isn't the whole error, since tunnelling, other paths, anharmonic motion and the other atoms' entropy are left out. None is given where a barrier is too low for the theory, or from a molecule that the method binds by under 3kT. They haven't been checked against measurements, and aren't rates of growth or etching.", "tables": [{"of": "Backwards from the path's end over the saddle. The molecule can desorb instead, so this doesn't rank gases by how readily they react.", "rates": [{"celsius": 100, "log10_per_second": {"r²SCAN+rVV10": 8.7, "HSE06-D3(BJ)": 8.7, "rev-vdW-DF2": 8.5, "RPBE": 9.7}, "spread_in_decades": 0.2}, {"celsius": 200, "log10_per_second": {"r²SCAN+rVV10": 9.5, "HSE06-D3(BJ)": 9.5, "rev-vdW-DF2": 9.3, "RPBE": 10.3}, "spread_in_decades": 0.2}, {"celsius": 300, "log10_per_second": {"r²SCAN+rVV10": 10.0, "HSE06-D3(BJ)": 10.0, "rev-vdW-DF2": 9.8, "RPBE": 10.6}, "spread_in_decades": 0.2}, {"celsius": 400, "log10_per_second": {"r²SCAN+rVV10": 10.3, "HSE06-D3(BJ)": 10.3, "rev-vdW-DF2": 10.2, "RPBE": 10.9}, "spread_in_decades": 0.1}]}]}, "notes": ["Where two minima follow each other on the path, the saddle between them wasn't located. They can differ in conformation or in bonding.", "A separate search over sites and conformers found no product of this equation alone that lies more than 0.05 eV below this path's.", "rev-vdW-DF2's values are less sure, since the program warned of the path's end (changed order, changed spin, unconfirmed state).", "RPBE's values are less sure, since the program warned of the path's end (changed order, changed spin)."], "states": {"about": "All of these are r²SCAN+rVV10's, unless a key names another method. An atom's number is its place in the cell, and a bonded neighbour is any atom within about 1.3 times the sum of the covalent radii, which at a saddle can be a mere contact. Energies count from the surface before the step, with any arriving gas far away. An imaginary wavenumber is from DFT's curvature along a direction that the optimiser's model gave, so its size is a lower limit. Stiff vibrations are the harmonic ones above 1300 cm⁻¹, of the atoms around the reacting bonds alone. Atoms' moments are Hirshfeld's. A slab's gap and edges are those of the whole thin slab at its k-points, surface states and underside included, so they aren't the material's own. Where a molecule has no bound empty level, its LUMO is a state of its box. The dipole is the whole cell's, and is positive where its positive end is on top.", "in_order": [{"state": "the surface before the step", "is": "a minimum", "lengths_Å": {"C117–H118": 1.09}, "stiff_vibrations_per_cm": [1459, 1464, 2990, 3060, 3072], "bonded_neighbours_Å": {"C117": "H118 1.09, H120 1.10, H119 1.10, Al112 1.96", "H118": "C117 1.09"}, "bader_charges_e": {"C117": -0.71, "H118": 0.0}, "gap_eV": {"r²SCAN+rVV10": 5.1, "HSE06-D3(BJ)": 5.94}, "band_edges_from_the_vacuum_eV": {"r²SCAN+rVV10": {"highest_filled": -6.66, "lowest_empty": -1.56}, "HSE06-D3(BJ)": {"highest_filled": -7.3, "lowest_empty": -1.36}}, "dipole_e_Å": -0.07}, {"state": "the arriving gas", "is": "an atom of O", "bonded_neighbours_Å": {"O121": "none"}, "bader_charges_e": {"O121": 0.0}, "moments_muB": {"molecule": 2.0, "O121": 2.0}}, {"state": "the path's start", "is": "a minimum", "energy_eV": -0.53, "lengths_Å": {"O121–H118": 2.79, "C117–H118": 1.09}, "stiff_vibrations_per_cm": [1375, 1433, 2995, 3094, 3160], "bonded_neighbours_Å": {"C117": "H118 1.09, H120 1.09, H119 1.10, Al112 2.00", "H118": "C117 1.09", "O121": "none"}, "bader_charges_e": {"C117": -0.62, "H118": 0.04, "O121": -0.27}, "moments_muB": {"cell": 2.0, "O121": 1.63, "C117": 0.2}, "gap_eV": {"r²SCAN+rVV10": 1.86, "HSE06-D3(BJ)": 2.81}, "dipole_e_Å": -0.06}, {"state": "intermediate 1", "is": "a minimum", "energy_eV": -0.53, "lengths_Å": {"O121–H118": 2.11, "C117–H118": 1.09}}, {"state": "the saddle", "is": "a saddle", "energy_eV": -0.49, "lengths_Å": {"O121–H118": 1.65, "C117–H118": 1.13}, "angles_deg": {"C117–H118–O121": 134}, "imaginary_wavenumber_per_cm": 62, "stiff_vibrations_per_cm": [1430, 2589, 3069, 3138], "bonded_neighbours_Å": {"C117": "H120 1.09, H119 1.09, H118 1.13, Al112 1.99", "H118": "C117 1.13", "O121": "none"}, "bader_charges_e": {"C117": -0.67, "H118": 0.12, "O121": -0.3}, "moments_muB": {"cell": 2.0, "O121": 1.57, "C117": 0.26}, "gap_eV": {"r²SCAN+rVV10": 1.84, "HSE06-D3(BJ)": 2.73}, "dipole_e_Å": -0.03}, {"state": "the path's end", "is": "a minimum", "energy_eV": -0.74, "lengths_Å": {"O121–H118": 1.01, "C117–H118": 1.79}, "stiff_vibrations_per_cm": [1374, 2909, 3060, 3134], "bonded_neighbours_Å": {"C117": "H119 1.09, H120 1.09, Al112 1.96", "H118": "O121 1.01", "O121": "H118 1.01"}, "bader_charges_e": {"C117": -0.79, "H118": 0.55, "O121": -0.59}, "moments_muB": {"cell": 2.0, "O121": 1.02, "C117": 0.67}, "gap_eV": {"r²SCAN+rVV10": 0.54, "HSE06-D3(BJ)": 1.78}, "dipole_e_Å": 0.05}, {"state": "the surface after the step", "is": "a minimum", "stiff_vibrations_per_cm": [1385, 3058, 3131], "bonded_neighbours_Å": {"C117": "H119 1.09, H120 1.09, Al112 1.95"}, "bader_charges_e": {"C117": -0.79}, "moments_muB": {"cell": 1.0, "C117": 0.72}, "gap_eV": {"r²SCAN+rVV10": 3.02, "HSE06-D3(BJ)": 3.75}, "band_edges_from_the_vacuum_eV": {"r²SCAN+rVV10": {"highest_filled": -6.22, "lowest_empty": -3.2}, "HSE06-D3(BJ)": {"highest_filled": -6.71, "lowest_empty": -2.96}}, "dipole_e_Å": -0.06}, {"state": "the leaving gas", "is": "a molecule of HO", "lengths_Å": {"O121–H118": 0.97}, "stiff_vibrations_per_cm": [3715], "bonded_neighbours_Å": {"H118": "O121 0.97", "O121": "H118 0.97"}, "bader_charges_e": {"H118": 0.56, "O121": -0.56}, "moments_muB": {"molecule": 1.0, "O121": 0.96}, "homo_lumo_gap_eV": {"r²SCAN+rVV10": 2.34, "HSE06-D3(BJ)": 4.1}}]}, "structures": {"about": "Positions in Å of the reacting groups and the atoms that hold them, with the vacuum along +z. The slab is periodic in its plane, so two bonded atoms may be printed a cell apart. The minima and saddles are r²SCAN+rVV10's.", "the path's start": "Al112 2.92 11.41 14.98; C117 3.12 9.69 16.00; H118 2.48 9.56 16.86; H119 2.86 8.98 15.21; H120 4.17 9.64 16.28; O121 4.07 7.43 16.00", "the saddle": "Al112 2.94 11.49 14.99; C117 3.09 9.97 16.26; H118 3.08 9.09 15.55; H119 4.03 9.95 16.82; H120 2.26 9.85 16.95; O121 3.48 7.50 15.71", "the path's end": "Al112 2.95 11.59 15.02; C117 3.09 10.26 16.45; H118 2.68 8.75 15.60; H119 4.03 9.90 16.87; H120 2.27 10.05 17.15; O121 2.69 7.85 15.13"}, "run_times": ["search for the lowest product with the learned potential PET-MAD and D3(BJ), 2 runs (121 to 125 atoms): 267 to 386 s each on 16 vCPUs (Intel Xeon).", "first guesses at the step's saddles with the learned potential PET-MAD and D3(BJ) (125 atoms): 370 s on 16 vCPUs (AMD EPYC).", "relaxations with a learned potential, and not DFT (120 atoms): 54 s on one shared H100.", "checks of the proposed structures with the learned potential PET-MAD and D3(BJ) (125 atoms): 38 s on 8 vCPUs (Intel Xeon).", "r²SCAN+rVV10 relaxation in our DFT code, with the learned potential PET-MAD choosing the steps, 11 runs (112 to 120 atoms): 32 to 371 s each on 16 vCPUs (AMD EPYC, Intel Xeon).", "r²SCAN+rVV10 single point in our DFT code, with a search for lower electronic states, 15 runs (112 to 121 atoms): 43 to 349 s each on 16 vCPUs (AMD EPYC, Intel Xeon).", "r²SCAN+rVV10 relaxation of a molecule in our DFT code, with the learned potential PET-MAD choosing the steps, 3 runs (1 to 13 atoms): 26 to 43 s each on 8 vCPUs (AMD EPYC).", "r²SCAN+rVV10 single point of a molecule in our DFT code, with a search for lower electronic states, 3 runs (1 to 13 atoms): 25 to 75 s each on 8 vCPUs (AMD EPYC, Intel Xeon).", "r²SCAN+rVV10 search for saddles and their ends in our DFT code, with the learned potential PET-MAD choosing the steps (121 atoms): 18,122 s on 16 vCPUs (AMD EPYC).", "rev-vdW-DF2 single point of a molecule in our DFT code, with a search for lower electronic states, 2 runs (1 to 2 atoms): 21 to 39 s each on 8 vCPUs (AMD EPYC).", "RPBE single point of a molecule in our DFT code, with a search for lower electronic states, 2 runs (1 to 2 atoms): 10 to 33 s each on 8 vCPUs (AMD EPYC).", "HSE06-D3(BJ) single point of a molecule in our DFT code, with a search for lower electronic states, 2 runs (1 to 2 atoms): 10 to 17 s each on 8 vCPUs (AMD EPYC).", "rev-vdW-DF2 single point in our DFT code, with a search for lower electronic states (120 atoms): 40 s on 16 vCPUs (AMD EPYC).", "RPBE single point in our DFT code, with a search for lower electronic states (120 atoms): 26 s on 16 vCPUs (AMD EPYC).", "HSE06-D3(BJ) single point in our DFT code, with a search for lower electronic states (120 atoms): 15 s on one H200.", "rev-vdW-DF2 single points on 4 structures in our DFT code, with a search for lower electronic states (121 atoms): 446 s on 16 vCPUs (AMD EPYC).", "RPBE single points on 4 structures in our DFT code, with a search for lower electronic states (121 atoms): 365 s on 16 vCPUs (AMD EPYC).", "HSE06-D3(BJ) single points on 4 structures in our DFT code, with a search for lower electronic states (121 atoms): 84 s on one H100.", "r²SCAN+rVV10 force constants by finite differences in our DFT code, 5 runs (119 to 121 atoms): 225 to 987 s each on 16 vCPUs (AMD EPYC).", "r²SCAN+rVV10 force constants by finite differences in our DFT code, 2 runs (1 to 2 atoms): 32 to 174 s each on 8 vCPUs (AMD EPYC)."]}